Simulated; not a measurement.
{"formula": "Nb", "space_group": "P6_3/mmc", "property": "plasma frequency and Fermi velocity", "method": {"name": "r²SCAN", "program": "The DFT code and BoltzTraP2 26.3.1", "known_error": "In our tests on 28 metals, its plasma frequencies missed the measured ones by 13% in the median and were mostly too high, most of all in the magnets Fe and FeSn, at 1.7 and 2.6 times the measured."}, "notes": ["BoltzTraP2 interpolated the bands from 1188 irreducible k-points. The sums over the Fermi surface are at 300 K, without spin–orbit coupling. The plasma frequency is Drude's, unscreened. All electrons are taken to have one mean free path λ, which isn't calculated. Correlations that make electrons heavier are left out."], "caution": "The crystal's structure or ground state is in some doubt; see the notes after the results.", "values": {"plasma_frequency_eV": 3.02, "rms_fermi_velocity_1e5_m_per_s": 2.96, "resistivity_times_mean_free_path_1e-16_ohm_m2": 18.6, "lowest_plasma_frequency_eV": 2.73, "highest_plasma_frequency_eV": 3.15, "resistivity_times_mean_free_path_along_best_axis_1e-16_ohm_m2": 17.4, "resistivity_times_mean_free_path_along_worst_axis_1e-16_ohm_m2": 21.6}, "measured": ["Measured on Nb (Im-3m): plasma energy 7.91 eV (from infrared Drude fit, optical).", "Measured on Nb (Im-3m): plasma energy 7.21 eV (from infrared Drude fit, optical).", "Measured on Nb (Im-3m): product of resistivity and mean free path 3.7 10⁻¹⁶ Ω m² (the empirical constant of Goodman and Kuhn).", "Measured on Nb (Im-3m): product of resistivity and mean free path 3.72 10⁻¹⁶ Ω m² (the material constant of Mayadas et al.)."], "structure": {"cell": {"a": 5.477, "c": 8.65}, "sites": [["Nb", "2a", 0, 0, 0], ["Nb", "4f", "1/3", "2/3", 0.062], ["Nb", "6h", 0.8292, 0.6584, 0.25]], "relaxed_in": "r²SCAN", "starting_structure": "a calculated one from the Alexandria database"}, "ground_state": {"method": "r²SCAN", "program": "dft", "energy_above_hull_meV_per_atom": 143, "magnetic_order": "none"}, "notes_on_the_results": {"notes": ["The plasma frequency is 3.15 eV in the ab plane and 2.73 along c, with a root mean square of 3.02. On their own k-mesh, these sums have 0.74 states per eV and atom at the Fermi level.", "The resistivity times λ is 17.4 × 10⁻¹⁶ Ω m² in the ab plane and 21.6 along c, with a harmonic mean of 18.6.", "The remaining notes are on the crystal's structure and ground state.", "Another structure of this formula, a measured one (COD 9008546) in space group Im-3m, lies 143 meV per atom below the crystal."]}, "run_times": {"this_property": ["r²SCAN single point with band energies (12 atoms, 245 k-points, bands at 48 k-points): 14 s on 4 vCPUs (AMD EPYC).", "r²SCAN single point with band energies, 8 runs (12 atoms, 245 k-points): from 9 s (bands at 95 k-points) to 33 s (bands at 1,188 k-points) on 16 vCPUs (AMD EPYC), summing to 2.2 min.", "BoltzTraP2, band interpolation and Boltzmann transport, 5 runs (12 atoms, 11 bands): from 5 s (48 irreducible k-points) to 22 s (1,188 irreducible k-points) on 4 vCPUs (AMD EPYC), summing to 46 s.", "Together these used 39 vCPU-minutes."]}}